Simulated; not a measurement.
{"formula": "MnTiO3", "space_group": "Cmcm", "property": "relaxed structure and formation energy", "method": {"name": "r²SCAN+U (U = 1.7 eV on Mn and 1.4 eV on Ti)", "program": "dft", "known_error": "On oxides and halides with a U in our tests, it missed measured formation enthalpies by 0.03 eV per atom and volumes by 1% on average. Its competing phases and elements may have used any of our builds. Put on one zero, their energies agreed within 0.13 meV per atom in nine of ten, but about one magnetic run in fifty ended in another state."}, "notes": ["A learned potential took the relaxation's first steps, and DFT finished it. No distortion of lower symmetry was looked for, except any that an order of spins or orbitals brings, so the crystal may be unstable against one.", "The hull is built from a list of measured and predicted phases of these elements, in the same method. Most of those were relaxed by a learned potential and then loosely by DFT, which in a few left the potential's cell as it was.", "The energies of the metals with a U, and of O₂, F₂ and Cl₂, each have a shift that is fitted to measured formation enthalpies.", "A label such as O1 counts that element's sites, in the structure's order.", "The formation energy is relative to Mn's fitted energy, Ti's fitted energy and O₂'s fitted energy.", "Its gap is called direct or indirect in the zone of the magnetic cell, which is twice as large as the crystal's primitive cell and folds its bands.", "In our tests on oxides of divalent Mn or Ni, the gap in r²SCAN with a U was mostly too narrow, by up to 1.8 eV.", "r²SCAN+U can choose the wrong magnetic order, or give one to a crystal that really has none."], "caution": "Some of these results are doubtful; see the notes after them.", "values": {"formation_energy_eV_per_atom": -2.753, "energy_above_hull_meV_per_atom": 86, "band_gap_eV": 2.21, "gap_is_direct": true, "least_direct_gap_eV": 2.21, "density_g_per_cm3": 3.27, "volume_Å3_per_atom": 15.3, "magnetic_order": "antiferromagnetic", "kind_of_order_is_decided_in_this_method": true, "net_moment_μB_per_formula_unit": 0.0, "dimensions_of_bonding": 3, "is_polar": false, "nearest_neighbours_Å": {"Ti–O": 1.71, "Mn–O": 1.97}, "neighbours": {"Mn": "5 O (1 at 1.97 and 4 at 2.17 Å) [MnO₅ square pyramid]", "Ti": "5 O (1 at 1.71 and 4 at 1.97 Å) [TiO₅ square pyramid]", "O1": "1 Ti at 1.71 Å and 1 Mn at 1.97 Å (Ti–O–Mn 180°)", "O2": "2 Ti at 1.97 Å (100° apart) and 2 Mn at 2.17 Å"}, "shortest_distances_of_other_pairs_Å": {"Ti–Ti": 3.01, "Mn–Ti": 3.14, "Mn–Mn": 3.25}, "lowest_mixture_of_other_formulas": [{"formula": "MnTi2O5", "space_group": "Cmcm", "share_of_atoms": 0.533, "formation_energy_eV_per_atom": -2.997, "structure_is_by_analogy": true}, {"formula": "Mn2TiO4", "space_group": "P4_322", "share_of_atoms": 0.467, "formation_energy_eV_per_atom": -2.591, "structure_is_from": "the Materials Project"}], "energy_above_that_mixture_meV_per_atom": 54}, "measured": ["Measured on MnTiO3 (pyrophanite, R-3): density 4.54 g/cm³ (specific gravity of mineral).", "Measured on MnTiO3 (hexagonal, R-3): density 4.55 g/cm³ (298 K).", "Measured on MnTiO3 (R-3): density 4.604 g/cm³ (X-ray density).", "Measured on MnTiO3 (pyrophanite, R-3): formation enthalpy -1358.6 kJ/mol (298.15 K).", "Measured on MnTiO3 (hexagonal, R-3): formation enthalpy -1359 kJ/mol (298 K).", "Measured on TiMnO3 (R-3): volume 10.89 Å³/atom (diffraction)."], "structure": {"cell": {"a": 5.413, "b": 10.552, "c": 5.358}, "sites": [["Mn", "4c", 0, 0.087, 0.25], ["Ti", "4c", 0, 0.4352, 0.25], ["O", "4c", 0, 0.2733, 0.25], ["O", "8e", 0.2652, 0, 0]], "relaxed_in": "r²SCAN+U (U = 1.7 eV on Mn and 1.4 eV on Ti)", "before_relaxation": {"source": "a calculated one from the Open Quantum Materials Database", "space_group": "Cmcm", "cell": {"a": 5.397, "b": 10.562, "c": 5.345}, "sites": [["Mn", "4c", 0, 0.0871, 0.25], ["Ti", "4c", 0, 0.4363, 0.25], ["O", "4c", 0, 0.272, 0.25], ["O", "8e", 0.2625, 0, 0]]}}, "notes_on_the_results": {"notes": ["Through its 5 O, Mn shares edges with 2 Mn and 2 Ti, and corners with 5 Ti. Through its 5 O, Ti shares edges with 2 Mn and 2 Ti, and corners with 5 Mn.", "The crystal lies 86 meV per atom above another structure of this formula, a measured one (COD 9007384) in space group R-3. That structure has a formation energy of −2.840 eV per atom and 10.9 Å³ per atom, and is listed with 10 atoms in its primitive cell. On its own mesh of k-points, that structure's gap is 2.7 eV in r²SCAN+U (a full calculation may find another magnetic order, and a gap that differs by about 1 eV).", "In rougher runs, whose k-points may differ, another magnetic order lies only 1.2 meV per Mn above the one that is given, and has a gap in r²SCAN+U that is about 0.4 eV wider.", "Occupations of the d shells' natural orbitals, out of 1 for each spin, with U = 1.7 eV on Mn and 1.4 eV on Ti: Mn, majority 1.00, 0.99 × 3, 0.98 and minority 0.08, 0.07, 0.05 × 2, 0.02; Ti, majority 0.29, 0.25, 0.24 × 2, 0.11 and minority 0.27, 0.26, 0.24 × 2, 0.12."]}, "run_times": {"relaxation_and_ground_state": ["The learned potential PET-OMat, first guess at the structure, which DFT may not use (10 atoms): 10 s on 4 vCPUs (AMD EPYC).", "r²SCAN+U single point, 9 runs (spin-polarised): from 6 s (10 atoms, 72 k-points, light settings) to 19 s (10 atoms, 256 k-points) on 4 vCPUs (AMD EPYC), summing to 93 s.", "r²SCAN+U single point, 6 runs (20 atoms, spin-polarised): from 9 s (48 k-points, light settings) to 17 s (128 k-points) on 16 vCPUs (AMD EPYC), summing to 68 s.", "r²SCAN+U relaxation (10 atoms, 72 k-points, spin-polarised, 5 steps): 13 s on 4 vCPUs (AMD EPYC).", "r²SCAN+U single point with band energies, 2 runs (20 atoms, 128 k-points, spin-polarised): 14 s (bands at 11 k-points) and 76 s (bands at 72 k-points) on 16 vCPUs.", "Together these used 50 vCPU-minutes."]}}